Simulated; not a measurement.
{"formula": "CuBeCr4S8", "space_group": "F-43m", "property": "optical response and colour of a metal", "method": {"name": "r²SCAN", "program": "dft", "known_error": "In our tests on 21 metals, its reflectance near 633 nm missed the measured one by 4 percentage points in the median, but by 19 to 28 in copper, TiN and AuAl₂, and in an earlier test by 38 in VN."}, "notes": ["The spectrum is that of independent particles, without local fields or spin–orbit coupling. The free electrons' damping isn't calculated, but taken as 0.1 eV. The transitions between bands are smeared by 0.1 eV, and their lifetimes, which would smooth peaks and dips, are left out.", "A reflectance is a flat surface's at normal incidence, and the colour is that of its mirror reflection in daylight. They and ε are means over polarisations. The film is free-standing and has that mean ε, and the sunlight is AM1.5G. The sphere is far smaller than the wavelength, and a value for a range is a mean over photon energy.", "These are the figures of the magnetic order that is given, and can change much with that order. The plasma energy and colour can be far off if the moments are false.", "The lowest plasmon is taken as the first energy at which ε₁ rises through zero with an ε₂ under 2, or under 5 if that zero is sharp. The strongest peak of energy loss can lie far higher. Over 8 eV ε₁ often grazes zero, so the plasmon can be many eV wide, and another zero could have counted. Its energy hasn't been tested against measurement.", "The remaining notes are on the crystal's structure and ground state.", "Without a U, r²SCAN can turn an insulating sulfide or selenide with moments into a metal, as r²SCAN did GaV₄S₈ in our tests, though most such metals had no gap in HSE06 either.", "r²SCAN can give a metal moments that are too large, or that the real one lacks, and can choose the wrong order."], "caution": "The crystal's structure or ground state is in some doubt; see the notes after the results.", "structure": {"cell": {"a": 9.778}, "sites": [["Cu", "4a", 0, 0, 0], ["Be", "4c", 0.25, 0.25, 0.25], ["Cr", "16e", 0.6256, 0.6256, 0.6256], ["S", "16e", 0.378, 0.378, 0.378], ["S", "16e", 0.8677, 0.8677, 0.8677]], "relaxed_in": "r²SCAN", "starting_structure": "a guess, made by putting other elements into another crystal's structure, and relaxing or resizing it with learned potentials"}, "values": {"unscreened_plasma_energy_of_free_electrons_eV": 1.2, "lowest_plasmon_eV": 21.04, "interband_onset_eV": null, "reflectance_percent": {"450 nm": 36, "550 nm": 35, "633 nm": 32, "650 nm": 32}, "permittivity_at_633_nm": {"ε1": 11, "ε2": 4.9}, "interband_ε2": {"0.5 eV": 12, "0.75 eV": 3.6, "1 eV": 1.8, "1.25 eV": 2.5, "1.5 eV": 2.3, "2 eV": 5.0, "3 eV": 9.4, "5 eV": 6.3}, "colour_CIELAB": {"L*": 65, "a*": -3, "b*": -2, "C*": 4}, "sunlight_absorbed_by_an_opaque_piece_percent": 70, "daylight_through_a_10_nm_film_percent": 46, "absorption_of_a_small_sphere_in_water_um2_per_um3": {"400 to 700 nm": 8.9, "700 to 1350 nm": 2.2}, "mean_interband_ε2_from_800_to_2500_nm": 3.5}, "ground_state": {"method": "r²SCAN", "program": "dft", "energy_above_hull_meV_per_atom": 13, "magnetic_order": "ferromagnetic", "kind_of_order_is_decided_in_this_method": false}, "notes_on_the_results": {"notes": ["The mean ε₁ first rises through zero at 0.64 eV, but with an ε₂ of 6.1 that is too damped to count as a plasmon. The lowest zero that is sharp, or has little loss, is the plasmon at 21.04 eV.", "Up to 8 eV, the mean ε₂ of the transitions between bands has local peaks of 9.9 at 2.8 eV and 8.0 at 5.4 eV. It is already over 1 at 0.3 eV, the lowest energy that is looked at, so no onset is given. A clear window, in which it stays under 1 just above the plasmon, is looked for only where the plasmon lies under 5 eV.", "Between 0.5 and 5 eV, a small sphere of it in water absorbs with its most prominent peak at 0.64 eV, where its cross-section for each volume is 8.5 μm² per μm³ and ε is −0.11 + 6.2i. By 5 eV that cross-section has risen further, to 36. The sphere's plasmon needs ε₁ near −3.5 and a small ε₂.", "The remaining notes are on the crystal's structure and ground state.", "The magnetic order is undecided, since the lowest states are too close to rank with confidence.", "The ground state's Fermi level lies about 0.1 eV below a gap of about 0.8 eV, with 1 hole between them for every 14 atoms."]}, "run_times": {"this_property": ["r²SCAN single point with independent-particle optics (14 atoms, 432 k-points, 159 bands, k·p interpolation between the k-points, spin-polarised): 2.5 min on 4 vCPUs (Intel Xeon)."]}}